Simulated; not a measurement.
{"formula": "Ti2Pt2InBi", "space_group": "I-42d", "property": "effective masses", "method": {"name": "r²SCAN without spin–orbit coupling or phonons, as the bare bands' conductivity masses, averaged over each edge's carriers at 300 K", "program": "The DFT code and BoltzTraP2 26.3.1", "known_error": "In our tests against HSE06 with spin–orbit coupling, r²SCAN's mean masses were 8% off for the electrons of 12 semiconductors and 13% off for the holes of nine, which were mostly too light."}, "notes": ["A carrier's mass is the harmonic mean over directions.", "The distance to the next band is the least at one k-point, among the states within 0.1 eV of the edge.", "Spin–orbit coupling on its heavy atoms can change the masses markedly.", "Spin–orbit coupling splits a degenerate valence top, and can make the holes' density-of-states mass lighter.", "The remaining notes are on the crystal's structure and ground state.", "In an intermetallic compound, boride, carbide or silicide of a transition metal, the gap in r²SCAN can be too wide as well as too narrow."], "values": {"electron_mass_mₑ": 1.3, "electron_masses_by_direction_mₑ": {"in the ab plane": 1.1, "along c": 2.0}, "electron_density_of_states_mass_mₑ": 2.0, "effective_density_of_conduction_states_at_300_K_per_cm3": 7.2e+19, "conduction_bottom_at": "Γ", "distance_to_the_next_conduction_band_eV": 0.0, "hole_mass_mₑ": 1.4, "hole_masses_by_direction_mₑ": {"in the ab plane": 1.4, "along c": 1.4}, "hole_density_of_states_mass_mₑ": 4.0, "effective_density_of_valence_states_at_300_K_per_cm3": 2e+20, "valence_top_at": "Γ", "distance_to_the_next_valence_band_eV": 0.0}, "structure": {"cell": {"a": 6.258, "c": 12.563}, "sites": [["Ti", "8c", 0, 0, 0.2436], ["Pt", "8d", 0.2442, 0.25, 0.125], ["In", "4a", 0, 0, 0], ["Bi", "4b", 0, 0, 0.5]], "relaxed_in": "r²SCAN", "starting_structure": "a calculated one from the Open Quantum Materials Database"}, "ground_state": {"method": "r²SCAN", "program": "dft", "energy_above_hull_meV_per_atom": 0, "magnetic_order": "none"}, "notes_on_the_results": {"notes": ["Two bands meet at the valence top."]}, "run_times": {"this_property": ["r²SCAN single point with band energies (12 atoms, 5×5×5 k-mesh, bands at 27 k-points): 35 s on 4 vCPUs (AMD EPYC).", "r²SCAN single point with band energies, 5 runs (12 atoms, 5×5×5 k-mesh): from 24 s (bands at 193 k-points) to 48 s (bands at 320 k-points) on 16 vCPUs (AMD EPYC), summing to 2.7 min.", "BoltzTraP2, band interpolation and Boltzmann transport (12 atoms, 11 bands, 590 irreducible k-points): 14 s on 4 vCPUs (AMD EPYC).", "Together these used 46 vCPU-minutes."]}}